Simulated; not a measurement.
{"formula": "Sr2YRh4Sn3", "space_group": "P-4m2", "property": "surface energy and work function", "of": {"face": "(0 0 1)", "terminations": ["half a plane of Sr, with Sn at 1.27 Å beneath it as cut", "half a plane of Sr, with Rh at 1.41 Å beneath it as cut"]}, "method": {"name": "r²SCAN on a slab", "program": "dft", "known_error": "In our r²SCAN tests, work functions were 0.2 eV too low on average and up to 0.7 (37 faces of 16 crystals), and five elements' mean surface energies within 21% of measurement; compounds' are untested."}, "notes": ["The surface stress is rough: in our test on one face of a metal, it went from 0.8 to 1.9 N/m with the mesh and the thickness.", "The cut leaves half of one plane on each side, and a face that ends in a whole plane can have very different values.", "The slab's two sides differ, so its energy and stress are their means, and any pair of numbers is in the order of the terminations.", "The slab is bare and stoichiometric. A learned potential (PET-OMat) chose its cut and starting positions, from which r²SCAN relaxed it, with its middle held. A reconstruction may have been missed, and no other thickness was tried.", "The values leave out spin–orbit coupling."], "values": {"mean_surface_energy_J_per_m2": 0.98, "work_function_eV": [2.54, 2.76], "mean_tensile_surface_stress_averaged_over_directions_N_per_m": 0.4, "outer_atoms_move_out_from_slab_middle_A": [{"Sr": -0.35}, {"Sr": -0.28}]}, "structure": {"cell": {"a": 4.485, "c": 11.36}, "sites": [["Sr", "2g", 0, 0.5, 0.267], ["Y", "1a", 0, 0, 0], ["Rh", "1c", 0.5, 0.5, 0.5], ["Rh", "1d", 0, 0, 0.5], ["Rh", "2g", 0, 0.5, 0.8575], ["Sn", "1b", 0.5, 0.5, 0], ["Sn", "2g", 0, 0.5, 0.6214]], "relaxed_in": "r²SCAN", "starting_structure": "a calculated one from the Alexandria database", "slab": {"atoms": 20, "thickness_A": 11.4, "surface_cell": {"a": 4.48, "b": 8.97, "gamma": 90.0}}}, "ground_state": {"method": "r²SCAN", "program": "dft", "energy_above_hull_meV_per_atom": 19, "magnetic_order": "none"}, "notes_on_the_results": {"notes": ["The cut breaks 19.9 Sr–Rh (3.47 Å), 14.9 Sr–Sn (3.42 to 3.77 Å), 5.0 Rh–Sn (2.68 Å) and 5.0 Sr–Y (3.77 Å) bonds per nm², for the two new faces together.", "Another cut of this face gives 0.96 J/m², as the mean of its two sides."]}, "run_times": {"this_property": ["The learned potential PET-OMat, first guess at the structure, which DFT may not use (10 atoms): 13 s on 4 vCPUs (AMD EPYC).", "The learned potential PET-OMat, screening and relaxations of candidate slabs, 3 runs (at most 112 atoms): from 34 s (1 face) to 4.6 min (13 faces) on 16 vCPUs, summing to 6.4 min.", "r²SCAN relaxation in a fixed cell, 5 runs (cell with vacuum): from 26 s (10 atoms, 81 k-points, 4 steps) to 3.5 min (30 atoms, 27 k-points, 5 steps) on 16 vCPUs (Intel Xeon), summing to 10 min.", "r²SCAN single point (10 atoms, 169 k-points, cell with vacuum): 91 s on 4 vCPUs (Intel Xeon).", "r²SCAN single point, 9 runs: from 31 s (10 atoms, 1,014 k-points) to 3.9 min (60 atoms, 35 k-points, cell with vacuum) on 16 vCPUs, summing to 14 min.", "Together these used 8.3 vCPU-hours.", "These runs were for 5 cuts of its faces together."]}}